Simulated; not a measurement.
{"reaction": "[Ge(OH)₅]⁻ + H₄SiO₄ ⇌ [Ge(H₃SiO₄)(OH)₄]⁻ + H₂O", "what": "Exchange of hydroxide, oxide or water for H₄SiO₄, to give Ge(IV) with 1 × silicate, at a net charge of −1", "ligand": {"name": "silicate", "as_a_neutral_molecule": "H₄SiO₄", "SMILES_without_its_movable_protons,_and_with_its_donors_numbered": "[O-:1][Si]([O-:2])([O-:3])[O-:4]"}, "about": "An equilibrium in water at 25 °C and infinite dilution, of the sort that decides what wet etches, cleans and polishes dissolve and keep in solution. A complex here has one central atom, and is given in its lowest form found, with whatever number of bound waters that has. Ions and ligands are crossed to fill series, so many of these species would really precipitate, polymerise or react further, or form too slowly to be seen, and none of that is considered.", "series": ["Exchange of hydroxide, oxide or water for H₄SiO₄, to give M(IV) with 1 × silicate, at a net charge of −1", "Exchange of hydroxide, oxide or water for L, with a charge of 0, to give Ge(IV) with 1 × L, at a net charge of −1", "Exchange of hydroxide, oxide or water for H₄SiO₄, to give Ge(IV) with n × silicate, at a net charge of −1", "Exchange of hydroxide, oxide or water for H₄SiO₄, to give Ge(IV) with 1 × silicate, at a net charge of q"], "method": {"solvent": "There are two models of the water, both inside a continuum. The fuller one gives each solute 12 explicit outer waters, beyond any that are bound to its centre. The other has no outer waters. The continuum has no hydrogen bonds, and hydrates small or highly charged ions too weakly, so without outer waters a reaction that neutralises charge is often too favourable by many powers of ten.", "structures": "The learned potential OrbMol-v2, with a cheap continuum and corrections from DFT, searched the number of bound waters, the donors, the protons' places, the shape and the conformation. The lowest forms were then relaxed in B3LYP-D4 by PySCF, in C-PCM water with SMD's radii, with def2-SVP on H to F, def2-TZVP on heavier atoms (less the main groups' f functions), and diffuse functions on N, chalcogens and halogens. They were ranked by their free energy in ωB97M-V, the main method, less 8 kJ/mol for each bound water, which is our estimate of its gain from outer waters. The lowest was given outer waters, as were any close second and any likely form with one or two more bound waters, which may last only among outer ones. The lowest of those was then taken, by that method and the potential's vibrations, or by DFT's own where those were in doubt. It's used in every method. The model with no outer waters uses the form from which that cluster was begun, which needn't be its own lowest. Except under its clusters, a species is described below as it is with no outer waters.", "outer_waters": "The learned potential searched about 250 arrangements of the outer waters on that form, and B3LYP-D4 relaxed the whole of the likeliest cluster in which the solute keeps its protons and ligands. Its vibrations are from one-sided differences of DFT's forces, less the potential's estimate of their anharmonic error. A solute X has the chemical potential of X(H₂O)₁₂, less that of (H₂O)₁₂ at a twelfth of the liquid's concentration. One minimum so stands for the liquid's many arrangements. Bound waters may come off as it relaxes, which leaves more than 12 outer ones, and those further ones are subtracted at water's own chemical potential. The solute's conformation isn't searched again among the waters, so it may keep an inner hydrogen bond that they would really open. A free ligand, or an ion with only water's ligands, usually has the mean of two or three independent searches. Any CCSD(T) value with outer waters is ωB97M-V's, plus what CCSD(T) changes in the reaction without them, in which each proton is for this counted as H₃O⁺ less H₂O. There is none if a species has another form among the waters.", "free_energies": "All methods share the terms for nuclear motion: a rigid rotor with B3LYP-D4's unscaled harmonic vibrations, from differences of its forces, with Grimme's free-rotor entropy for modes under about 100 cm⁻¹. Small imaginary wavenumbers, which waters' nearly free turns often give, count as real. The terms include the spin's multiplicity and the symmetry number, which for a complex and its clusters is that of its donors on the nearest ideal polyhedron, halved if it's chiral and its ligand isn't. A linear complex has the whole molecule's, if that is larger. Other forms, conformers and orbital degeneracy aren't counted. Solutes are at 1 mol/L, and water is the pure liquid.", "energies": "Final energies are single points by PySCF, in the def2-TZVPD basis with density fitting, in SMD's continuum of water at 25 °C, with SMD18's radii for Br and I and at least 2 Å for each metal. Elements past Kr have def2's scalar-relativistic core potentials, and there is no other relativity, no spin–orbit coupling and no counterpoise correction. The second continuum is C-PCM, with 1.2 times the van der Waals radii (1.32 Å for H, and at least 2.4 Å for metals) and no surface tensions. The values in a vacuum are on the same structures. There most ions with two or more negative charges don't bind their last electrons, which only the basis holds in. CCSD(T) is a composite estimate of its basis limit in a vacuum, with ωB97M-V's solvation energy added: Hartree–Fock in quadruple zeta, MP2's correlation extrapolated from triple and quadruple zeta (both by PySCF), and Psi4's DLPNO-CCSD(T) less its local MP2 in triple zeta, with its normal cut-offs, but for a tight one on pairs and looser ones on triples. The bases are jun-cc-pV(n+d)Z for H, B to F and Al to Cl, cc-pwCVnZ for the d block, and aug-cc-pwCVnZ less its highest diffuse shell for the heavier p block, with core potentials from Cu on. The d block's outer cores and the heavier p block's d shells are correlated, and other cores are frozen. On 14 small reactions of ours, the local approximation was 0.014 eV (0.6% of their mean size) from canonical CCSD(T) on average, and at most 0.04 eV (3%), and bound every complex a little too weakly.", "water": "With outer waters, a water molecule's chemical potential is the step from (H₂O)₁₂ to (H₂O)₁₃, by the means of about 16 searches of each. Without them, it's that of one molecule in the continuum, at 55.34 mol/L.", "properties": "Charges, spins and Wiberg's bond orders are of ωB97M-V's orbitals in SMD, in intrinsic atomic orbitals that are built on the free atoms' Hartree–Fock orbitals. The frontier levels are that calculation's too, where the lowest empty one is often a diffuse state, and the dipole is about the centre of mass.", "tests": "Of 464 species that were searched again with twice the starts, 13 came out over 14 kJ/mol lower with outer waters, which is 2.5 powers of ten in a constant, and 13 as much higher. The largest fall was 25 kJ/mol. Of 925 searches of outer waters on ions that had several, 1 ended over 25 kJ/mol above their middle one, or the lower of two. Such a stray is left out, but wouldn't be noticed in a complex with a ligand, which nearly always has only one. In 189 reactions with no outer waters, ωB97M-V/def2-QZVPPD was 2.9 kJ/mol from the main method on average (4.2% of their free energies' mean size). In 189 reactions with no outer waters, ωB97M-V by Psi4 was 0.9 kJ/mol from the main method on average (1.3% of their free energies' mean size).", "runs": "The runs below include those on rival forms, whose warnings needn't apply to the forms that are used."}, "results": [{"model": "with 12 outer waters", "equation": "[Ge(OH)₅]⁻ + H₄SiO₄ ⇌ [Ge(H₃SiO₄)(OH)₄]⁻ + H₂O", "known_error": "We found too few measured constants of this sort to check it. As a rough guide, this is the check of our binding constants. Against 553 binding constants that were measured, or follow from measured constants, ωB97M-V's values with 12 outer waters were 2.5 powers of ten off on average (50% of their mean size), with a mean error of +1.8.", "scatter": "Independent searches of one solute's outer waters scatter by about 6 kJ/mol, which here is a standard deviation of about 1.3 in the value.", "log₁₀ K of exchange": {"ωB97M-V": 1.6, "PBE0-D3(BJ)": 1.1, "r²SCAN-D4": 0.1, "CCSD(T)": 1.5}, "agreement": "The 4 methods agree in sign, and span 1.5, or 94% of ωB97M-V's value. They share the structures and the model of the water, whose errors aren't in that spread."}, {"model": "with no outer waters", "equation": "[Ge(OH)₅]⁻ + H₄SiO₄ ⇌ [Ge(H₃SiO₄)(OH)₄]⁻ + H₂O", "known_error": "We found too few measured constants of this sort to check it. As a rough guide, this is the check of our binding constants. Against 553 binding constants that were measured, or follow from measured constants, ωB97M-V's values with no outer waters were 9.3 powers of ten off on average (185% of their mean size), with a mean error of +9.3.", "log₁₀ K of exchange": {"ωB97M-V": 3.0, "PBE0-D3(BJ)": 2.9, "r²SCAN-D4": 3.0, "LC-ωPBE-D3(BJ)": 2.9, "CCSD(T)": 2.8}, "agreement": "The 5 methods agree in sign, and span 0.2, or 7% of ωB97M-V's value. They share the structures and the model of the water, whose errors aren't in that spread.", "in_another_continuum": {"ωB97M-V in C-PCM": 4.6}}], "free_energy's_parts_kJ_per_mol": {"ωB97M-V energy in a vacuum": -91.1, "ωB97M-V SMD solvation": 48.9, "B3LYP-D4 nuclear motion, with spin and symmetry": 25.3, "total with no outer waters": -16.9, "ωB97M-V change to the model with outer waters": 7.6, "total with 12 outer waters": -9.4}, "species": [{"species": "[Ge(OH)₅]⁻", "spin": "singlet", "coordination_number": 5, "shape": "trigonal bipyramidal", "bonds_to_the_centre": [{"donor": "OH", "B3LYP-D4_lengths_Å": [1.829, 1.829, 1.833, 1.875, 1.911], "ωB97M-V_bond_orders": [0.68, 0.67, 0.67, 0.6, 0.57]}], "ωB97M-V_charges_e": {"Ge": 1.7, "OH, on average": -0.54}, "most_positive_proton": {"on": "O", "ωB97M-V_charge_e": 0.395, "B3LYP-D4_bond_length_Å": 0.97}, "ωB97M-V_levels_eV": {"highest filled": -10.426, "lowest empty": 0.683}, "ωB97M-V_dipole_D": 5.75, "ωB97M-V_SMD_solvation_energy_kJ_per_mol": -310.9, "CCSD_T1_diagnostic": 0.0137, "B3LYP-D4_zero_point_energy_kJ_per_mol": 178.2, "B3LYP-D4_symmetric_stretch_of_the_bonds_to_the_centre_cm⁻¹": 607, "symmetry_number": 6, "searched": {"relaxations by the learned potential": 264, "constitutions ranked by DFT": 7, "forms that DFT began to relax": 7}, "other_forms": [{"form": "[GeO(OH)₃]⁻", "spin": "singlet", "shape": "tetrahedral", "donors": {"OH": 3, "O": 1}, "free_energy_above_it_with_no_outer_waters_kJ_per_mol": {"ωB97M-V": 12.7, "PBE0-D3(BJ)": 8.2, "r²SCAN-D4": 15.8, "LC-ωPBE-D3(BJ)": 8.3}}], "its_clusters_with_outer_waters": [{"hydrogen_bonds_given_to_the_outer_waters": 5, "hydrogen_bonds_taken_from_them": 7, "ωB97M-V_charge_on_them_e": -0.33, "B3LYP-D4_bonds_to_the_centre_Å": {"OH": [1.814, 1.826, 1.83, 1.887, 1.918]}, "ωB97M-V_chemical_potential_less_that_with_no_outer_waters_kJ_per_mol": -2.9}, {"hydrogen_bonds_given_to_the_outer_waters": 3, "hydrogen_bonds_taken_from_them": 6, "ωB97M-V_charge_on_them_e": -0.33, "B3LYP-D4_bonds_to_the_centre_Å": {"OH": [1.812, 1.829, 1.837, 1.879, 1.902]}, "ωB97M-V_chemical_potential_less_that_with_no_outer_waters_kJ_per_mol": -7.5}, {"hydrogen_bonds_given_to_the_outer_waters": 5, "hydrogen_bonds_taken_from_them": 6, "ωB97M-V_charge_on_them_e": -0.28, "B3LYP-D4_bonds_to_the_centre_Å": {"OH": [1.824, 1.827, 1.827, 1.871, 1.932]}, "ωB97M-V_chemical_potential_less_that_with_no_outer_waters_kJ_per_mol": 8.0}]}, {"species": "H₄SiO₄", "spin": "singlet", "the_ligands'_movable_protons_are_on": {"O": 4}, "most_positive_proton": {"on": "O", "ωB97M-V_charge_e": 0.428, "B3LYP-D4_bond_length_Å": 0.969}, "ωB97M-V_most_negative_donor's_charge_e": -0.92, "ωB97M-V_levels_eV": {"highest filled": -11.719, "lowest empty": 0.585}, "ωB97M-V_dipole_D": 0.04, "ωB97M-V_SMD_solvation_energy_kJ_per_mol": -61.8, "CCSD_T1_diagnostic": 0.011, "B3LYP-D4_zero_point_energy_kJ_per_mol": 146.7, "symmetry_number": 2, "searched": {"relaxations by the learned potential": 176, "constitutions ranked by DFT": 1, "forms that DFT began to relax": 5}, "its_clusters_with_outer_waters": [{"hydrogen_bonds_given_to_the_outer_waters": 4, "hydrogen_bonds_taken_from_them": 5, "ωB97M-V_charge_on_them_e": 0.13, "ωB97M-V_chemical_potential_less_that_with_no_outer_waters_kJ_per_mol": 3.9}, {"hydrogen_bonds_given_to_the_outer_waters": 4, "hydrogen_bonds_taken_from_them": 5, "ωB97M-V_charge_on_them_e": 0.13, "ωB97M-V_chemical_potential_less_that_with_no_outer_waters_kJ_per_mol": 3.7}, {"hydrogen_bonds_given_to_the_outer_waters": 4, "hydrogen_bonds_taken_from_them": 5, "ωB97M-V_charge_on_them_e": 0.12, "ωB97M-V_chemical_potential_less_that_with_no_outer_waters_kJ_per_mol": 6.5}]}, {"species": "[Ge(H₃SiO₄)(OH)₄]⁻", "spin": "singlet", "coordination_number": 5, "shape": "trigonal bipyramidal", "opposite_each_other": ["O of H₃SiO₄ and OH"], "bonds_to_the_centre": [{"donor": "O of H₃SiO₄", "B3LYP-D4_lengths_Å": [1.898], "ωB97M-V_bond_orders": [0.54]}, {"donor": "OH", "B3LYP-D4_lengths_Å": [1.816, 1.831, 1.836, 1.887], "ωB97M-V_bond_orders": [0.71, 0.67, 0.66, 0.6]}], "ωB97M-V_charges_e": {"Ge": 1.71, "H₃SiO₄": -0.71, "OH, on average": -0.5}, "the_ligands'_movable_protons_are_on": {"O": 3}, "most_positive_proton": {"on": "O", "ωB97M-V_charge_e": 0.421, "B3LYP-D4_bond_length_Å": 0.968}, "ωB97M-V_levels_eV": {"highest filled": -10.604, "lowest empty": 0.581}, "ωB97M-V_dipole_D": 7.02, "ωB97M-V_SMD_solvation_energy_kJ_per_mol": -293.0, "CCSD_T1_diagnostic": 0.013, "B3LYP-D4_zero_point_energy_kJ_per_mol": 271.5, "symmetry_number": 3, "searched": {"relaxations by the learned potential": 440, "constitutions ranked by DFT": 27, "forms that DFT began to relax": 12}, "B3LYP-D4_harmonic_wavenumbers_cm⁻¹": "38 100 114 126 159 194 228 237 253 268 291 294 300 322 327 360 369 381 392 410 476 537 550 579 597 611 637 782 813 861 871 910 924 932 949 992 1047 1089 3524 3548 3792 3793 3794 3798 3818", "B3LYP-D4_atoms_Å": "Ge 0.000 0.000 0.000; O -0.956 3.449 0.542; Si -0.032 2.648 1.654; O 0.783 1.469 0.912; O -0.951 2.016 2.869; O 0.907 3.757 2.417; O -0.820 -0.455 1.573; O 1.685 -0.546 -0.400; O -0.830 1.207 -1.106; O -0.828 -1.489 -0.813; H -1.124 1.066 2.693; H 1.360 4.418 1.874; H -1.422 -1.201 1.432; H -0.611 -1.548 -1.755; H -1.480 0.758 -1.667; H 1.646 -1.395 -0.867; H -1.123 2.864 -0.230", "its_clusters_with_outer_waters": [{"hydrogen_bonds_given_to_the_outer_waters": 4, "hydrogen_bonds_taken_from_them": 7, "ωB97M-V_charge_on_them_e": -0.18, "B3LYP-D4_bonds_to_the_centre_Å": {"O of H₃SiO₄": [1.888], "OH": [1.812, 1.817, 1.847, 1.893]}, "ωB97M-V_chemical_potential_less_that_with_no_outer_waters_kJ_per_mol": 2.4}], "the_first_cluster's_B3LYP-D4_atoms_Å": "Ge 0.000 0.000 0.000; O -0.888 3.415 0.864; Si 0.139 2.532 1.826; O 0.852 1.410 0.922; O -0.721 1.784 3.029; O 1.178 3.535 2.574; O -0.540 -0.626 1.652; O 1.625 -0.397 -0.696; O -1.055 1.221 -0.835; O -0.859 -1.510 -0.754; H -0.840 0.831 2.816; H 1.556 4.320 2.072; H -1.140 -1.382 1.557; H -0.746 -1.551 -1.730; H -1.823 0.837 -1.319; H 1.650 -1.238 -1.200; H -1.181 2.839 0.118; O 4.041 3.855 -0.022; H 4.048 3.215 0.737; H 4.950 4.183 -0.085; O 1.595 -1.273 3.250; H 1.573 -2.230 3.402; H 0.795 -1.083 2.700; O 0.333 -3.814 -0.014; H -0.159 -2.969 -0.205; H 0.760 -3.664 0.843; O -3.489 -1.711 -0.347; H -3.782 -2.583 -0.651; H -2.496 -1.713 -0.453; O 3.831 2.212 2.155; H 3.676 1.274 1.875; H 2.958 2.547 2.434; O -3.380 0.370 -2.142; H -3.196 0.008 -3.021; H -3.560 -0.419 -1.575; O -0.083 5.765 -0.339; H -0.661 6.488 -0.052; H -0.448 4.956 0.093; O -0.245 -1.785 -3.478; H 0.560 -2.256 -3.166; H -0.767 -2.457 -3.941; O 1.864 -2.867 -2.078; H 1.458 -3.390 -1.342; H 2.727 -3.266 -2.261; O 2.213 5.539 1.191; H 2.884 5.036 0.669; H 1.471 5.725 0.569; O 3.474 -0.414 1.379; H 2.886 -0.768 2.085; H 2.885 -0.396 0.588; O -3.252 2.773 3.634; H -2.359 2.428 3.407; H -3.594 3.125 2.799"}], "run_times": ["a search by a learned potential (OrbMol-v2, with a cheap continuum), with single points by B3LYP-D4 in C-PCM water in PySCF, 3 runs (3 to 11 atoms): 18 to 78 s each on 8 vCPUs (AMD EPYC, Intel Xeon).", "relaxation of the likeliest forms by B3LYP-D4 in C-PCM water, in PySCF, 3 runs (3 to 11 atoms): 17 to 216 s each on 4 vCPUs (AMD EPYC).", "a search by a learned potential (OrbMol-v2, with a cheap continuum), with single points and forces by B3LYP-D4 in C-PCM water in PySCF (14 atoms): 85 s on 8 vCPUs (Intel Xeon).", "relaxation of the likeliest forms by B3LYP-D4 in C-PCM water, in PySCF, 3 runs (14 to 20 atoms): 85 to 528 s each on 8 vCPUs (AMD EPYC, Intel Xeon).", "vibrations by B3LYP-D4 in C-PCM water, in PySCF, 4 runs (3 to 11 atoms): 5 to 200 s each on 4 vCPUs (AMD EPYC).", "def2-TZVPD single points in PySCF, in four functionals in SMD water, and in ωB97M-V also in C-PCM and a vacuum, 13 runs (3 to 17 atoms): 11 to 557 s each on 4 vCPUs (AMD EPYC, Intel Xeon).", "a search for forms with more bound waters by a learned potential (OrbMol-v2, with a cheap continuum), with single points by B3LYP-D4 in C-PCM water in PySCF, 2 runs (14 to 20 atoms): 29 to 47 s each on 8 vCPUs (AMD EPYC, Intel Xeon).", "a search of outer waters by a learned potential (OrbMol-v2, with a cheap continuum), 7 runs (45 to 53 atoms): 656 to 856 s each on 32 vCPUs (AMD EPYC).", "relaxation with outer waters by B3LYP-D4 in C-PCM water, in PySCF, 7 runs (45 to 53 atoms): 342 to 1,635 s each on 16 vCPUs (AMD EPYC).", "vibrations with outer waters by B3LYP-D4 in C-PCM water, in PySCF, 11 runs (45 to 53 atoms): 1,013 to 2,697 s each on 32 vCPUs (AMD EPYC, Intel Xeon).", "def2-TZVPD single points in PySCF, in three functionals in SMD water, 6 runs (45 to 47 atoms): 561 to 766 s each on 16 vCPUs (AMD EPYC, Intel Xeon).", "a search by a learned potential (OrbMol-v2, with a cheap continuum), with single points and forces by B3LYP-D4 in C-PCM water in PySCF, 2 runs (20 atoms): 171 to 295 s each on 16 vCPUs (AMD EPYC, Intel Xeon).", "vibrations by B3LYP-D4 in C-PCM water, in PySCF (17 atoms): 364 s on 16 vCPUs (Intel Xeon).", "def2-TZVPD single points in PySCF, in three functionals in SMD water (53 atoms): 859 s on 32 vCPUs (Intel Xeon)."]}